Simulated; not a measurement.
{"material": "amorphous SiO₂/largely crystalline HfO₂ with an oxide layer of 50% Ca and 50% Ce, at 10.9×10¹⁴ cations/cm²", "family": "thinner and thicker dipole layers between amorphous silica and largely crystalline hafnia", "design": {"dopant": "Ca", "codopant": "Ce", "share": 50, "cations": 12}, "added_cations_1e14_per_cm2": {"Ca": 5.44, "Ce": 5.44}, "method": "Learned potentials made this structure. NEP89 quenched the two films, and PET-MAD relaxed them, and then, with every mass set to 25 u, melted the middle of the stack at 5000 K, held it at 3200 K for 4.5 ps, cooled it to 1400 K in 9 ps and then to 100 K, and relaxed it. r²SCAN at 500 eV (PAW, Γ point, dipole correction) then relaxed it for up to 12 steps, towards 0.12 eV/Å. Atoms tagged 0 stayed where the potentials put them, and those tagged 2 moved as one body. The undoped stacks' and crystalline oxides' values were calculated beforehand in the DFT code, with the same PAW files. A threshold shift is the vacuum step of a blank, which is the same stack with a layer of HfO₂, less this stack's. The blank's layer has as many cations as this one. What HSE06 adds to the blank is taken from a blank with eight. No cell was tested for whether bonds still join the silica to the hafnia.", "check_against_measurements": "At this dose the method failed its check. With La, Al and Y, mean shifts from the blank were 0.37 V off, where predicting no shift gives 0.29, though the three came out in the measured order. From the stack with no layer, which wasn't the check's zero, they were 0.20 V off. The measured values were interpolated or scaled from other doses, and the other elements and quantities are unchecked at this one. No measured shift was compared for Ca. No measured shift was compared for Ce.", "limits": "There is no silicon channel, gate metal or fixed charge, and the layer was put at the interface by hand. The potentials have no explicit long-range electrostatics. PET-MAD's energies favour large dipoles more than r²SCAN's do, so it probably exaggerates differences between layers. The slab's free faces can set its gap. The melt's height is fixed by an assumed volume for each oxide, which the added thickness mostly repeats.", "note": "This is one small glass. Its step scatters from glass to glass by 0.6 to 1.2 V, depending on the layer, so only the mean of many is a prediction. A state's shares are as the DFT code divides it among the atoms, and another division would give other shares.", "zero_of_the_shifts": "The blank only adds HfO₂ to HfO₂, which should shift nothing, yet its vacuum step lies 0.41 ± 0.05 V from that of the stack with no layer, for an unknown cause. So the zero of these shifts is unsure by about that much, and those from the blank were mostly more negative than the measured ones.", "threshold_shift_of_all_cells_V": {"mean": -0.842, "standard_error": 0.06, "cells": 122, "mean_from_the_stack_with_no_layer": -0.416}, "r2SCAN": {"vacuum_step_hafnia_less_silica_eV": -0.581, "slab_gap_eV": 1.661, "highest_filled_state_shares": {"O": 0.94, "Si": 0.03, "Hf": 0.01, "Ce": 0.01, "Ca": 0.02}, "lowest_empty_state_shares": {"O": 0.05, "Si": 0.0, "Hf": 0.0, "Ce": 0.95, "Ca": 0.0}, "threshold_shift_V": -0.984, "largest_force_left_eV_per_angstrom": 0.102, "dopants": {"Ca": {"effective_coordination_number": 5.22, "oxygen_bond_angstrom": 2.368, "share_of_its_oxygens_on_Si": 0.83, "share_of_its_oxygens_on_Hf": 0.24}, "Ce": {"effective_coordination_number": 5.86, "oxygen_bond_angstrom": 2.281, "share_of_its_oxygens_on_Si": 0.6, "share_of_its_oxygens_on_Hf": 0.4}}, "Si_O_Si_bridges": 38, "oxygens_on_one_Si": 22, "O_O_bonds": 0}, "structure_from_the_learned_potentials": {"cell_angstrom": [10.5, 10.5, 30.0], "elements": "O O O O O O Si O O O O O Si Si O O Si O O Si O O Si Si O O O Si O Si Si O O O O O Si O O O Si O O Si Si Si O Si Si Si Si Si O O Si Si O O O O O Si O O Si O O O O O O O Hf O Hf Hf O Hf Hf Hf O Hf O O O O O O O Hf Hf O Hf Hf O O O O Hf O O O Hf O O O O Hf O O O O O Hf O O O Hf Hf Hf O Hf O O O Hf Hf O O O O O O O O O O Hf Hf O O O Hf O O Ce Ca O O Ce O O O Ca O O Ce O O Ca O Ca O Ce O Ce Ca O O O Ce Ca O O", "tags": "110111010000111101000011111101010110011010100010111110011111100110000001211121212222122121212111212211212112111221112111122221221122122221211122111111111111111111111111111111", "positions_angstrom": [[7.251, 4.612, 10.976], [0.954, 7.178, 9.381], [5.738, 10.232, 6.147], [3.812, 10.354, 10.445], [4.673, 6.021, 11.181], [4.659, 2.338, 9.8], [6.43, 6.566, 7.376], [9.584, 7.967, 11.023], [1.25, 0.537, 7.26], [0.655, 1.933, 5.14], [3.642, 8.702, 6.585], [6.142, 5.999, 8.897], [8.183, 8.074, 15.098], [5.103, 6.849, 9.896], [10.047, 1.216, 8.895], [4.44, 9.332, 12.73], [0.728, 7.141, 7.776], [2.172, 1.733, 9.361], [9.621, 7.134, 5.23], [8.644, 1.46, 8.115], [10.139, 5.967, 7.534], [3.02, 0.403, 5.467], [4.569, 3.721, 14.507], [7.331, 0.84, 12.565], [9.551, 3.217, 10.952], [8.588, 10.31, 12.234], [6.378, 0.007, 11.264], [3.187, 5.846, 16.389], [0.461, 9.756, 5.035], [5.016, 9.66, 11.249], [0.999, 1.764, 8.297], [8.389, 7.476, 13.585], [2.16, 6.698, 7.124], [0.15, 5.507, 11.407], [3.91, 2.71, 13.433], [4.944, 6.432, 6.661], [1.363, 0.512, 5.644], [7.841, 2.486, 9.115], [6.21, 0.319, 13.704], [7.773, 0.113, 7.888], [3.725, 1.15, 9.42], [8.379, 9.39, 5.718], [7.734, 6.996, 16.195], [7.14, 9.61, 6.775], [4.124, 10.233, 6.525], [3.674, 7.267, 7.296], [1.351, 10.092, 14.55], [10.28, 2.947, 6.125], [0.422, 7.048, 10.933], [5.575, 9.3, 14.117], [8.73, 3.227, 14.205], [7.947, 3.179, 10.635], [2.854, 6.88, 15.256], [0.056, 8.493, 7.181], [9.87, 8.713, 5.728], [3.814, 0.063, 16.393], [7.754, 4.504, 13.932], [1.428, 7.719, 12.03], [5.754, 7.665, 13.772], [10.149, 3.617, 13.464], [3.423, 4.309, 15.601], [9.252, 5.818, 6.178], [8.962, 2.128, 6.663], [5.734, 8.276, 10.504], [0.165, 3.947, 11.895], [9.746, 4.379, 5.534], [3.961, 7.389, 8.891], [6.796, 8.162, 7.439], [7.65, 5.815, 6.583], [4.055, 0.388, 8.018], [0.745, 3.134, 7.44], [8.74, 3.14, 15.824], [5.305, 6.622, 23.435], [3.475, 4.328, 19.255], [5.416, 0.272, 19.646], [9.001, 5.733, 19.454], [5.304, 2.738, 24.908], [7.072, 8.149, 20.766], [3.554, 4.034, 24.538], [2.064, 0.372, 19.344], [1.805, 2.738, 24.911], [7.056, 9.285, 24.536], [0.055, 0.255, 23.15], [7.055, 2.784, 22.954], [7.035, 6.623, 19.222], [5.307, 7.99, 24.906], [5.304, 10.43, 24.96], [3.825, 1.712, 19.379], [3.553, 2.783, 22.954], [1.868, 5.677, 19.608], [3.555, 9.284, 24.536], [8.821, 9.406, 20.758], [7.052, 4.034, 24.538], [0.019, 3.014, 20.834], [8.87, 0.4, 17.254], [0.228, 4.468, 19.378], [3.555, 0.256, 23.147], [7.041, 1.569, 19.341], [8.803, 6.62, 23.436], [0.058, 8.035, 22.95], [1.837, 9.451, 20.955], [8.598, 4.199, 20.732], [0.055, 9.282, 24.537], [1.726, 1.656, 21.07], [3.556, 5.507, 23.149], [3.723, 9.664, 19.373], [5.34, 1.593, 21.344], [1.804, 6.62, 23.434], [9.599, 8.898, 15.244], [5.399, 4.146, 20.914], [8.81, 1.648, 21.346], [8.805, 7.989, 24.907], [8.804, 10.431, 24.965], [7.051, 2.888, 20.874], [1.856, 4.205, 21.152], [3.57, 6.902, 19.413], [0.056, 2.782, 22.956], [8.77, 0.386, 19.28], [0.11, 8.398, 20.801], [3.547, 3.067, 20.893], [1.667, 2.062, 18.036], [5.306, 1.371, 23.436], [3.556, 8.033, 22.952], [1.804, 5.18, 24.962], [5.304, 5.18, 24.963], [5.19, 5.573, 19.394], [1.805, 1.37, 23.438], [8.806, 2.74, 24.911], [8.909, 4.826, 17.726], [1.985, 5.413, 17.441], [8.801, 5.18, 24.964], [7.053, 5.506, 23.149], [1.805, 6.932, 21.304], [7.058, 8.035, 22.951], [1.804, 7.989, 24.905], [7.057, 0.258, 23.148], [1.806, 10.43, 24.964], [3.607, 8.285, 20.878], [0.054, 4.034, 24.54], [5.432, 9.378, 21.156], [5.349, 6.85, 21.243], [8.801, 6.926, 21.276], [8.807, 1.372, 23.439], [0.052, 5.506, 23.15], [9.871, 2.101, 19.149], [1.806, 1.765, 13.709], [5.994, 8.111, 17.139], [0.549, 1.871, 15.556], [5.656, 3.102, 15.562], [0.358, 10.331, 16.437], [5.868, 3.958, 18.261], [4.652, 6.097, 17.184], [2.514, 10.036, 17.239], [8.018, 9.31, 10.277], [0.827, 0.574, 12.308], [3.391, 1.466, 15.723], [10.455, 9.296, 12.957], [5.096, 0.506, 17.381], [5.091, 4.976, 13.613], [7.136, 4.804, 16.381], [6.901, 9.413, 19.04], [7.135, 1.124, 15.849], [4.469, 9.463, 15.37], [4.132, 2.918, 17.449], [1.646, 3.354, 11.984], [6.907, 6.05, 12.734], [3.463, 7.104, 13.184], [7.141, 2.232, 11.682], [0.119, 7.031, 19.311], [0.228, 9.973, 19.02], [0.024, 3.328, 17.314], [4.664, 3.677, 11.444], [6.971, 9.217, 15.278], [8.191, 1.739, 13.824]]}, "structure_after_r2SCAN": {"cell_angstrom": [10.5, 10.5, 30.0], "elements": "O O O O O O Si O O O O O Si Si O O Si O O Si O O Si Si O O O Si O Si Si O O O O O Si O O O Si O O Si Si Si O Si Si Si Si Si O O Si Si O O O O O Si O O Si O O O O O O O Hf O Hf Hf O Hf Hf Hf O Hf O O O O O O O Hf Hf O Hf Hf O O O O Hf O O O Hf O O O O Hf O O O O O Hf O O O Hf Hf Hf O Hf O O O Hf Hf O O O O O O O O O O Hf Hf O O O Hf O O Ce Ca O O Ce O O O Ca O O Ce O O Ca O Ca O Ce O Ce Ca O O O Ce Ca O O", "tags": "110111010000111101000011111101010110011010100010111110011111100110000001211121212222122121212111212211212112111221112111122221221122122221211122111111111111111111111111111111", "positions_angstrom": [[7.624, 4.668, 10.865], [1.03, 7.135, 9.356], [5.738, 10.232, 6.147], [3.889, 10.409, 10.462], [4.694, 6.067, 11.162], [4.647, 2.399, 9.769], [6.43, 6.566, 7.376], [9.675, 7.866, 10.963], [1.25, 0.537, 7.26], [0.655, 1.933, 5.14], [3.642, 8.702, 6.585], [6.142, 5.999, 8.897], [8.468, 7.892, 14.945], [5.128, 6.886, 9.879], [10.052, 1.176, 8.875], [4.646, 9.35, 12.675], [0.728, 7.141, 7.776], [2.176, 1.715, 9.356], [9.621, 7.134, 5.23], [8.644, 1.46, 8.115], [10.139, 5.967, 7.534], [3.02, 0.403, 5.467], [4.916, 3.484, 14.331], [7.549, 0.793, 12.451], [9.806, 3.136, 10.859], [8.743, 10.221, 12.041], [6.521, 0.049, 11.143], [3.584, 5.568, 16.207], [0.461, 9.756, 5.035], [5.151, 9.715, 11.179], [0.999, 1.764, 8.297], [8.651, 7.314, 13.434], [2.16, 6.698, 7.124], [0.324, 5.424, 11.392], [4.195, 2.508, 13.26], [4.944, 6.432, 6.661], [1.363, 0.512, 5.644], [7.909, 2.525, 9.093], [6.498, 0.214, 13.626], [7.773, 0.113, 7.888], [3.749, 1.177, 9.405], [8.379, 9.39, 5.718], [8.008, 6.807, 16.023], [7.14, 9.61, 6.775], [4.124, 10.233, 6.525], [3.674, 7.267, 7.296], [1.664, 9.869, 14.367], [10.28, 2.947, 6.125], [0.518, 6.961, 10.897], [5.874, 9.186, 13.985], [9.054, 3.045, 14.12], [8.18, 3.172, 10.596], [3.18, 6.651, 15.15], [0.056, 8.493, 7.181], [9.87, 8.713, 5.728], [4.2, -0.109, 16.238], [8.096, 4.333, 13.857], [1.541, 7.669, 11.958], [6.005, 7.59, 13.522], [10.48, 3.43, 13.381], [3.729, 4.043, 15.399], [9.252, 5.818, 6.178], [8.962, 2.128, 6.663], [5.79, 8.324, 10.4], [0.426, 3.846, 11.816], [9.746, 4.379, 5.534], [3.961, 7.389, 8.891], [6.796, 8.162, 7.439], [7.65, 5.815, 6.583], [4.055, 0.388, 8.018], [0.745, 3.134, 7.44], [9.108, 2.899, 15.733], [5.825, 6.376, 23.236], [3.974, 4.116, 19.116], [5.917, 0.034, 19.472], [9.502, 5.525, 19.269], [5.825, 2.492, 24.71], [7.57, 7.91, 20.57], [4.075, 3.788, 24.34], [2.574, 0.144, 19.175], [2.325, 2.492, 24.712], [7.576, 9.039, 24.337], [0.575, 0.009, 22.951], [7.575, 2.538, 22.755], [7.522, 6.373, 19.035], [5.828, 7.744, 24.708], [5.825, 10.184, 24.762], [4.343, 1.475, 19.219], [4.073, 2.537, 22.755], [2.363, 5.446, 19.453], [4.075, 9.038, 24.337], [9.311, 9.165, 20.568], [7.573, 3.788, 24.34], [0.516, 2.776, 20.632], [9.295, 0.106, 17.105], [0.703, 4.264, 19.224], [4.075, 0.01, 22.948], [7.546, 1.325, 19.144], [9.323, 6.374, 23.238], [0.579, 7.788, 22.751], [2.354, 9.228, 20.759], [9.071, 3.952, 20.493], [0.576, 9.036, 24.339], [2.232, 1.427, 20.879], [4.076, 5.261, 22.951], [4.233, 9.422, 19.174], [5.863, 1.348, 21.152], [2.325, 6.374, 23.235], [9.882, 8.71, 15.089], [5.89, 3.913, 20.775], [9.336, 1.409, 21.117], [9.326, 7.743, 24.709], [9.325, 10.185, 24.767], [7.532, 2.656, 20.674], [2.343, 3.972, 20.98], [4.087, 6.677, 19.204], [0.576, 2.536, 22.758], [9.272, 0.165, 19.131], [0.617, 8.177, 20.612], [4.035, 2.827, 20.72], [2.293, 2.003, 17.893], [5.826, 1.125, 23.237], [4.076, 7.787, 22.753], [2.325, 4.934, 24.763], [5.825, 4.934, 24.764], [5.698, 5.318, 19.265], [2.325, 1.124, 23.239], [9.326, 2.493, 24.712], [9.468, 4.74, 17.471], [2.423, 5.109, 17.293], [9.322, 4.934, 24.766], [7.574, 5.26, 22.95], [2.325, 6.71, 21.11], [7.579, 7.789, 22.752], [2.325, 7.742, 24.706], [7.578, 0.012, 22.95], [2.326, 10.183, 24.765], [4.119, 8.047, 20.685], [0.574, 3.788, 24.342], [5.936, 9.143, 20.98], [5.852, 6.61, 21.053], [9.319, 6.694, 21.071], [9.327, 1.125, 23.241], [0.573, 5.26, 22.952], [10.43, 1.866, 18.897], [2.147, 1.541, 13.623], [6.293, 7.897, 17.002], [0.937, 1.628, 15.485], [6.01, 2.91, 15.393], [0.729, 10.045, 16.294], [6.378, 3.706, 18.15], [5.069, 5.746, 16.949], [2.914, 9.889, 17.117], [8.103, 9.206, 10.17], [0.98, 0.535, 12.228], [3.76, 1.256, 15.522], [10.583, 9.224, 12.816], [5.51, 0.319, 17.177], [5.374, 4.766, 13.448], [7.549, 4.596, 16.287], [7.364, 9.159, 18.849], [7.535, 0.934, 15.774], [4.773, 9.226, 15.251], [4.508, 2.741, 17.301], [1.949, 3.359, 11.838], [7.141, 5.861, 12.651], [3.624, 7.209, 13.109], [7.414, 2.238, 11.665], [0.637, 6.815, 19.126], [0.72, 9.761, 18.856], [0.529, 3.195, 17.132], [4.189, 3.783, 11.345], [7.268, 9.039, 15.126], [8.518, 1.561, 13.717]]}, "run_times": ["melt and quench of 2 cells with the learned potential PET-MAD, 64 runs (174 atoms): 2,897 to 6,172 s each on 4 vCPUs (AMD EPYC, Intel Xeon).", "r²SCAN relaxation, 128 runs (174 atoms): 492 to 6,508 s each on 16 vCPUs (AMD EPYC, Intel Xeon).", "HSE06 single point, 3 runs (174 atoms): 1,021 to 1,399 s each on 16 vCPUs (Intel Xeon)."]}